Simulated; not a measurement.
{"formula": "Y5MgIn3", "space_group": "P6_3/mcm", "property": "electric field gradients and quadrupole couplings", "method": {"name": "r²SCAN", "program": "dft", "known_error": "In our tests on 74 crystals, none a known magnet or with a U, 83 quadrupole couplings lay typically 10% from the measured ones, but small ones can be far off, and in four salts with nearly degenerate d orbitals Fe's Mössbauer splittings were mostly 1.6 to 3 times too large."}, "notes": ["The gradients are for atoms at rest. Vzz is the tensor's principal value of largest size. A coupling is the size of eQVzz/h, for the isotope's tabulated quadrupole moment Q (Stone, IAEA, INDC(NDS)-0833, 2021). A site's number counts its element's sites in the structure's order.", "Spin–orbit coupling is left out, which can move the gradients at and beside In. In our tests it moved some heavy elements' by next to nothing, and Bi's in Bi₂Se₃ by over half.", "The gradients are those of the magnetic state, whose order, uneven filling of the orbitals or slight distortion can give a site a gradient or an asymmetry that the structure's symmetry forbids. Where it makes a site's atoms differ, the largest is given. An NQR line leaves out the hyperfine field of that order, which would split it."], "caution": "Some of these results are doubtful; see the notes after them.", "values": {"sites": {"Y1": {"Vzz_1e21_V_per_m2": -0.09, "asymmetry": 0.0}, "Y2": {"Vzz_1e21_V_per_m2": -3.62, "asymmetry": 0.4}, "Mg": {"Vzz_1e21_V_per_m2": -0.65, "asymmetry": 0.0, "isotope": "25Mg", "quadrupole_coupling_size_MHz": 3.14, "highest_NQR_line_MHz": 0.941}, "In": {"Vzz_1e21_V_per_m2": -7.15, "asymmetry": 0.41, "Vzz_axis": "at right angles to c", "isotope": "115In", "quadrupole_coupling_size_MHz": 133, "highest_NQR_line_MHz": 21.9}}}, "structure": {"cell": {"a": 9.284, "c": 6.649}, "sites": [["Y", "4d", "1/3", "2/3", 0], ["Y", "6g", 0.3004, 0, 0.25], ["Mg", "2b", 0, 0, 0], ["In", "6g", 0.6395, 0, 0.25]], "relaxed_in": "r²SCAN", "starting_structure": "a calculated one from the Open Quantum Materials Database"}, "ground_state": {"method": "r²SCAN", "program": "dft", "energy_above_hull_meV_per_atom": 9, "magnetic_order": "ferromagnetic", "kind_of_order_is_decided_in_this_method": false}, "notes_on_the_results": {"notes": ["By Löwdin's projections, In's p orbital along the axis of Vzz holds 0.98 electrons, and the two across it 0.91 each on average. These counts move charge from anions to cations, so they compare only between sites with like neighbours, and to about 0.03 electron. In our tests an imbalance of under 0.2 electron followed the gradient poorly.", "At Y1, Y2 and Mg, a coarser mesh of k-points may change the gradient by up to a quarter, or by 0.04 × 10²¹ V/m² where it is small.", "The remaining notes are on the crystal's structure and ground state.", "The magnetic order is undecided, since the lowest states are too close to rank with confidence. DFT often gives a metal weak moments that the real one lacks, so this one's may not be real."]}, "run_times": {"this_property": ["r²SCAN single point with electric field gradients, 2 runs (18 atoms, spin-polarised): 55 s (216 k-points) and 75 s (490 k-points) on 16 vCPUs.", "r²SCAN single point (18 atoms, 288 k-points, spin-polarised): 56 s on 16 vCPUs (AMD EPYC).", "Together these used 50 vCPU-minutes."]}}